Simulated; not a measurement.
{"formula": "LaAu10Bi", "space_group": "Pmmm", "property": "optical response and colour of a metal", "method": {"name": "r²SCAN", "program": "dft", "known_error": "In our tests on 21 metals, its reflectance near 633 nm missed the measured one by 4 percentage points in the median, but by 19 to 28 in copper, TiN and AuAl₂, and in an earlier test by 38 in VN."}, "notes": ["The spectrum is that of independent particles, without local fields or spin–orbit coupling. The free electrons' damping isn't calculated, but taken as 0.1 eV. The transitions between bands are smeared by 0.1 eV, and their lifetimes, which would smooth peaks and dips, are left out.", "A reflectance is a flat surface's at normal incidence, and the colour is that of its mirror reflection in daylight. They and ε are means over polarisations. The film is free-standing and has that mean ε, and the sunlight is AM1.5G. The sphere is far smaller than the wavelength, and a value for a range is a mean over photon energy.", "r²SCAN puts the filled d bands of Au too high, so any transitions from them begin too low, in a true metal by some tenths of an eV. r²SCAN misplaces the f levels of La, so the transitions from or to them are unreliable.", "The lowest plasmon is taken as the first energy at which ε₁ rises through zero with an ε₂ under 2, or under 5 if that zero is sharp. The strongest peak of energy loss can lie far higher. Over 8 eV ε₁ often grazes zero, so the plasmon can be many eV wide, and another zero could have counted. Its energy hasn't been tested against measurement."], "structure": {"cell": {"a": 4.638, "b": 5.613, "c": 9.658}, "sites": [["La", "1a", 0, 0, 0], ["Au", "1d", 0.5, 0, 0.5], ["Au", "1f", 0.5, 0.5, 0], ["Au", "2q", 0, 0, 0.3374], ["Au", "2r", 0, 0.5, 0.1727], ["Au", "4v", 0.5, 0.244, 0.2429], ["Bi", "1g", 0, 0.5, 0.5]], "relaxed_in": "r²SCAN", "starting_structure": "a calculated one from the Alexandria database"}, "values": {"unscreened_plasma_energy_of_free_electrons_eV": 4.04, "least_unscreened_plasma_energy_over_polarisations_eV": 3.31, "polarisation_of_plasmon_and_onset": "along a", "lowest_plasmon_eV": 10.49, "interband_onset_eV": null, "reflectance_percent": {"450 nm": 49, "550 nm": 55, "633 nm": 59, "650 nm": 61}, "permittivity_at_633_nm": {"ε1": -6.4, "ε2": 15}, "interband_ε2": {"0.5 eV": 66, "0.75 eV": 62, "1 eV": 49, "1.25 eV": 35, "1.5 eV": 24, "2 eV": 15, "3 eV": 11, "5 eV": 6.1}, "plasmonic_quality_−ε1/ε2_at_633_nm": 0.41, "colour_CIELAB": {"L*": 79, "a*": 0, "b*": 5, "C*": 5}, "sunlight_absorbed_by_an_opaque_piece_percent": 37, "daylight_through_a_10_nm_film_percent": 29, "width_of_hyperbolic_range_eV": 0.0, "absorption_of_a_small_sphere_in_water_um2_per_um3": {"400 to 700 nm": 19, "700 to 1350 nm": 4.6}, "mean_interband_ε2_from_800_to_2500_nm": 46}, "ground_state": {"method": "r²SCAN", "program": "dft", "energy_above_hull_meV_per_atom": 51, "magnetic_order": "none"}, "notes_on_the_results": {"notes": ["The free electrons' plasma energy is 4.04 eV (5.1 along a, 3.5 along b and 3.3 along c). The plasmon is given for light polarised along a, where the crystal conducts best. That polarisation's ε₁ first rises through zero at 6.40 eV, but with an ε₂ of 3.7 that is too damped to count as a plasmon. With such a loss a zero counts only if its width is under a fifth of its energy, and this one's width is 3.48 eV. The lowest zero that is sharp, or has little loss, is the plasmon at 10.49 eV.", "For light polarised along a, the ε₂ of the transitions between bands is already over 1 at 0.3 eV, the lowest energy that is looked at, so no onset is given. A clear window, in which it stays under 1 just above the plasmon, is looked for only where the plasmon lies under 5 eV.", "At 633 nm, depending on the polarisation, it reflects 63% along a, 59% along b and 55% along c, a contrast of 9 points by the unrounded values.", "The absorption of a small sphere of it in water has no strong, clear peak between 0.5 and 5 eV, but rises to 78 μm² per μm³ by 5 eV. The sphere's plasmon needs ε₁ near −3.5 and a small ε₂.", "From 7.39 eV to 8 eV, the highest that is looked at, ε₁ is negative for one polarisation and positive for another, and that is the widest of several such stretches. But to count as hyperbolic it has to be larger in size than ε₂ in both, and no such range is 0.05 eV wide. Within that stretch it comes nearest at 7.80 eV, where ε is 0.31 + 3.5i along a, −0.52 + 3.8i along b and −0.50 + 3.3i along c."]}, "run_times": {"this_property": ["r²SCAN single point with independent-particle optics (12 atoms, 252 k-points, 126-point k-mesh for the optics, 194 bands, k·p interpolation between the k-points): 4.2 min on 4 vCPUs (Intel Xeon)."]}}